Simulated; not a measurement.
{"formula": "Ag2CdSiSe2S2", "space_group": "C2", "property": "elastic stiffness", "method": {"name": "r²SCAN, from the stresses under strains of about 1% with the atoms relaxed, at 0 K", "program": "our DFT code", "known_error": "In our tests of r²SCAN on semiconductors and insulators without moments, the bulk modulus was typically 6% from the measured one (167 crystals), and the shear modulus 4%, mostly too high (57)."}, "notes": ["The constants are the independent ones, in Voigt's notation, with x along a and y in the plane of a and b.", "The first three moduli are a polycrystal's, as Hill's means of Reuss's and Voigt's bounds, and they give the sound speeds and the Debye temperature. The hydrostatic bulk modulus is a single crystal's, in the limit of zero pressure. The minimum conductivity is Cahill's estimate of what vibrations alone would carry in the same solid fully disordered, at high temperature, and isn't the crystal's.", "An elastically stable crystal can still have unstable vibrations.", "The remaining notes are on the crystal's structure and ground state.", "r²SCAN puts Cu's and Ag's filled d levels too high, so such a compound's gap is typically 0.6 to 1.1 eV too narrow, and can close."], "values": {"bulk_modulus_GPa": 56.1, "shear_modulus_GPa": 15.8, "young_modulus_GPa": 43.4, "poisson_ratio": 0.37, "elastically_stable": true, "elastic_constants_GPa": {"C11": 74.1, "C12": 48.0, "C13": 44.2, "C22": 69.2, "C23": 50.3, "C33": 77.0, "C44": 21.8, "C55": 14.8, "C66": 20.5, "C15": -3.2, "C25": -0.3, "C35": 4.3, "C46": -1.7}, "density_g_per_cm3": 5.03, "hydrostatic_bulk_modulus_GPa": 56.1, "bulk_modulus_bounds_GPa": [56.1, 56.1], "shear_modulus_bounds_GPa": [15.1, 16.6], "universal_anisotropy_index": 0.51, "bulk_over_shear_modulus": 3.54, "young_moduli_along_x_y_z_GPa": [37.5, 28.8, 36.5], "linear_compressibilities_along_x_y_z_per_TPa": [6.29, 6.23, 5.31], "longitudinal_sound_speed_km_per_s": 3.92, "transverse_sound_speed_km_per_s": 1.77, "mean_sound_speed_km_per_s": 2.0, "debye_temperature_K": 207, "minimum_lattice_thermal_conductivity_W_per_m_K": 0.5}, "structure": {"cell": {"a": 13.061, "b": 5.675, "c": 5.685, "beta": 115.06}, "sites": [["Ag", "4c", 0.2498, 0, 0.2875], ["Cd", "2a", 0, 0.5184, 0], ["Si", "2b", 0, 0.0255, 0.5], ["Se", "4c", 0.1207, 0.7959, 0.8344], ["S", "4c", 0.1065, 0.2337, 0.3819]], "relaxed_in": "r²SCAN", "starting_structure": "a calculated one from the Open Quantum Materials Database"}, "ground_state": {"method": "r²SCAN", "program": "our DFT code", "energy_above_hull_meV_per_atom": 33, "magnetic_order": "none"}, "repeats": [{"of": "small strains", "report": ["VASP relaxed and strained the crystal again, in r²SCAN.", "Elastic constants in GPa (atoms relaxed under strains of about 1%, x along a and y in the plane of a and b): C₁₁ = 73.8, C₁₂ = 47.7, C₁₃ = 44.2, C₂₂ = 68.8, C₂₃ = 49.9, C₃₃ = 77.1, C₄₄ = 22.1, C₅₅ = 15.0, C₆₆ = 20.9, C₁₅ = −3.3, C₂₅ = −0.4, C₃₅ = 4.1, C₄₆ = −1.6.", "A polycrystal, by Hill's mean: bulk modulus 55.9 GPa, shear modulus 16.0 GPa, Young's modulus 43.7 GPa, Poisson's ratio 0.37."], "run_times": {"this_calculation": ["The learned potential PET-OMat, finite-difference Hessian to precondition DFT's relaxation, 9 runs (8 atoms): 8 to 11 s each on 4 vCPUs (Intel Xeon), summing to 85 s."]}}], "run_times": {"this_property": ["Our DFT code, r²SCAN relaxation in a fixed cell for the elastic constants, 9 runs (8 atoms, 96 k-points): from 9 s (2 steps) to 22 s (6 steps) on 16 vCPUs (AMD EPYC), summing to 2.2 min."]}}